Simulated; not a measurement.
{"formula": "CsLiNbF6", "space_group": "P312", "property": "band gap", "method": {"name": "HSE06, without phonons or spin–orbit coupling", "program": "dft", "known_error": "In our one test on a magnet of a 4d or 5d metal HSE06's gap was about 2 eV wider than the measured one, and in 44 magnetic insulators of 3d metals it missed by 0.7 eV on average."}, "notes": ["HSE06's band edges were sought on its k-mesh, at points where the ground state's bands lie at or near their edges, and where its own levels pointed to a narrower gap. So a place that symmetry doesn't fix is usually taken from those bands, and is only rough.", "An atomic sphere holds only a third to three quarters of a 4d or 5d ion's spin.", "Coordinates of k are in the reciprocal axes of the conventional cell.", "The remaining notes are on the crystal's structure and ground state.", "r²SCAN can choose the wrong magnetic order, or give one to a crystal that really has none."], "caution": "The crystal's structure or ground state is in some doubt; see the notes after the results.", "structure": {"cell": {"a": 5.44, "c": 6.45}, "sites": [["Cs", "1a", 0, 0, 0], ["Li", "1d", "1/3", "2/3", 0.5], ["Nb", "1f", "2/3", "1/3", 0.5], ["F", "6l", 0.3866, 0.0053, 0.6672]], "relaxed_in": "r²SCAN", "starting_structure": "a calculated one from the Alexandria database"}, "values": {"band_gap_eV": 2.44, "gap_type": "direct", "valence_top_at": "near k = (0.67, −0.33, 0.47)", "conduction_bottom_at": "near k = (0.67, −0.33, 0.47)", "least_direct_gap_eV": 2.44, "sizes_of_the_largest_moments_within_atomic_spheres_μB": {"Nb": 0.5}}, "ground_state": {"method": "r²SCAN", "program": "dft", "energy_above_hull_meV_per_atom": 46, "band_gap_eV": 0.89, "magnetic_order": "ferromagnetic", "kind_of_order_is_decided_in_this_method": false}, "notes_on_the_results": {"notes": ["Both edges belong to the majority spin.", "The valence bands are as high at a point near k = (0.66, −0.33, 0.15), to within 0.01 eV.", "The remaining notes are on the crystal's structure and ground state.", "The magnetic order is undecided, since the lowest states are too close to rank with confidence."]}, "run_times": {"this_property": ["HSE06 single point with band energies (9 atoms, 4×4×4 k-mesh, bands at 3 k-points, spin-polarised): 39 s on 16 vCPUs (Intel Xeon)."]}}